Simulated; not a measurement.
{"material": "amorphous SiO₂/largely crystalline HfO₂ with an oxide layer of 50% Ba and 50% Y, at 3.6×10¹⁴ cations/cm²", "family": "thinner and thicker dipole layers between amorphous silica and largely crystalline hafnia", "design": {"dopant": "Y", "codopant": "Ba", "share": 50, "cations": 4}, "added_cations_1e14_per_cm2": {"Ba": 1.81, "Y": 1.81}, "method": "Learned potentials made this structure. NEP89 quenched the two films, and PET-MAD relaxed them, and then, with every mass set to 25 u, melted the middle of the stack at 5000 K, held it at 3200 K for 4.5 ps, cooled it to 1400 K in 9 ps and then to 100 K, and relaxed it. r²SCAN at 500 eV (PAW, Γ point, dipole correction) then relaxed it for up to 12 steps, towards 0.12 eV/Å. Atoms tagged 0 stayed where the potentials put them, and those tagged 2 moved as one body. The undoped stacks' and crystalline oxides' values were calculated beforehand in the DFT code, with the same PAW files. A threshold shift is the vacuum step of a blank, which is the same stack with a layer of HfO₂, less this stack's. The blank's layer has as many cations as this one. What HSE06 adds to the blank is taken from a blank with eight. No cell was tested for whether bonds still join the silica to the hafnia.", "check_against_measurements": "At this dose the method failed its check. With La, Al and Y, mean shifts from the blank were 0.165 V off, where predicting no shift gives 0.166, though the three came out in the measured order. From the stack with no layer, which wasn't the check's zero, they were 0.05 V off. The measured values were interpolated or scaled from other doses, and the other elements and quantities are unchecked at this one. No measured shift was compared for Ba. Measured with Y alone, in other stacks: −0.14 V for 0.1 nm of its oxide, and −0.22 V for 0.7 nm (Zheng et al., IEEE Transactions on Electron Devices, 2022).", "limits": "There is no silicon channel, gate metal or fixed charge, and the layer was put at the interface by hand. The potentials have no explicit long-range electrostatics. PET-MAD's energies favour large dipoles more than r²SCAN's do, so it probably exaggerates differences between layers. The slab's free faces can set its gap. The melt's height is fixed by an assumed volume for each oxide, which the added thickness mostly repeats.", "note": "This is one small glass. Its step scatters from glass to glass by 0.6 to 1.2 V, depending on the layer, so only the mean of many is a prediction. A state's shares are as the DFT code divides it among the atoms, and another division would give other shares.", "zero_of_the_shifts": "The blank only adds HfO₂ to HfO₂, which should shift nothing, yet its vacuum step lies 0.21 ± 0.05 V from that of the stack with no layer, for an unknown cause. So the zero of these shifts is unsure by about that much, and those from the blank were mostly more negative than the measured ones.", "threshold_shift_of_all_cells_V": {"mean": -0.535, "standard_error": 0.074, "cells": 128, "mean_from_the_stack_with_no_layer": -0.322}, "r2SCAN": {"vacuum_step_hafnia_less_silica_eV": -1.052, "slab_gap_eV": 4.479, "highest_filled_state_shares": {"O": 0.95, "Si": 0.0, "Hf": 0.05, "Ba": 0.0, "Y": 0.0}, "lowest_empty_state_shares": {"O": 0.45, "Si": 0.01, "Hf": 0.52, "Ba": 0.02, "Y": 0.0}, "threshold_shift_V": -0.376, "largest_force_left_eV_per_angstrom": 0.117, "dopants": {"Ba": {"effective_coordination_number": 5.53, "oxygen_bond_angstrom": 2.735, "share_of_its_oxygens_on_Si": 0.54, "share_of_its_oxygens_on_Hf": 0.62}, "Y": {"effective_coordination_number": 5.96, "oxygen_bond_angstrom": 2.301, "share_of_its_oxygens_on_Si": 0.36, "share_of_its_oxygens_on_Hf": 0.73}}, "Si_O_Si_bridges": 45, "oxygens_on_one_Si": 6, "O_O_bonds": 0}, "structure_from_the_learned_potentials": {"cell_angstrom": [10.5, 10.5, 28.0], "elements": "O O O O O Si Si O O O O O O O Si O O Si O O O Si Si Si Si O O Si O O O Si O Si O O O O O O O Si O O O Si O Si O O Si Si O O Si O Si O O Si Si O O O Si O Si O O Si O Si O O O O Hf Hf O Hf Hf O O O O O O O O Hf O O Hf Hf O Hf O Hf Hf O O O Hf O Hf Hf O Hf O Hf O O O O Hf O Hf Hf O Hf O Hf O Hf O O O O O O O O O O O O O O O Hf Hf Hf O O Ba O O Y O O Y Ba O", "tags": "000100001100000111100001011101001111100100100110101111101101001110011110211212212211111222212122211111211222112122121222111211122212112221212112111111111", "positions_angstrom": [[8.595, 2.858, 5.368], [7.49, 2.323, 7.678], [4.572, 2.184, 7.962], [4.817, 6.061, 12.586], [8.938, 7.068, 8.619], [7.246, 3.088, 6.269], [4.482, 1.883, 6.373], [7.182, 4.684, 6.552], [9.901, 4.744, 11.78], [2.519, 10.04, 10.459], [0.291, 10.341, 8.033], [3.583, 8.041, 5.916], [9.866, 8.601, 6.326], [5.073, 6.066, 6.48], [10.054, 2.414, 5.97], [7.834, 5.797, 10.853], [1.773, 5.536, 12.544], [4.328, 2.948, 9.42], [3.32, 2.03, 10.299], [5.875, 2.416, 5.689], [7.478, 7.368, 6.518], [3.532, 6.531, 6.52], [8.811, 2.454, 8.6], [4.271, 7.489, 12.106], [6.568, 6.095, 7.055], [8.831, 3.785, 9.503], [0.534, 9.814, 12.914], [2.559, 0.975, 11.173], [2.935, 6.519, 8.041], [3.698, 4.47, 9.566], [10.207, 0.818, 5.632], [3.209, 9.513, 6.504], [1.061, 1.492, 11.616], [10.016, 8.895, 11.96], [2.937, 0.668, 12.816], [2.067, 7.992, 16.981], [8.974, 1.147, 9.511], [2.65, 5.409, 5.706], [6.499, 6.269, 8.676], [5.758, 2.792, 10.193], [4.184, 0.282, 6.128], [2.167, 3.931, 6.247], [1.17, 5.669, 9.972], [8.343, 9.506, 8.145], [10.048, 2.59, 7.58], [7.623, 6.905, 9.67], [5.423, 2.329, 12.843], [9.527, 10.202, 9.042], [7.723, 3.142, 11.796], [0.786, 3.398, 5.544], [2.161, 6.56, 13.776], [1.271, 0.761, 13.089], [9.911, 9.459, 10.431], [5.094, 9.786, 9.792], [0.6, 5.833, 11.484], [2.064, 4.099, 7.882], [3.606, 9.131, 9.662], [3.687, 7.714, 10.522], [1.741, 9.798, 5.908], [8.527, 4.309, 10.984], [8.673, 8.107, 7.35], [3.147, 9.31, 8.106], [0.042, 7.335, 11.747], [5.371, 8.744, 12.208], [6.174, 9.484, 10.983], [3.262, 2.797, 5.843], [2.335, 5.307, 8.952], [7.191, 8.319, 10.372], [6.725, 0.494, 11.413], [6.374, 2.152, 11.569], [8.715, 8.847, 12.882], [0.245, 10.005, 6.442], [3.964, 2.76, 22.565], [5.158, 2.782, 18.987], [4.92, 4.534, 16.971], [1.523, 2.759, 22.626], [9.379, 1.136, 18.474], [2.672, 4.508, 22.2], [9.172, 8.008, 20.611], [1.259, 9.817, 17.265], [0.084, 6.258, 21.101], [9.213, 9.764, 22.562], [4.975, 6.253, 18.975], [0.71, 4.143, 16.679], [2.779, 0.56, 16.538], [5.137, 9.773, 18.938], [2.518, 5.945, 18.158], [9.212, 2.763, 22.564], [6.771, 2.761, 22.619], [2.671, 1.008, 22.199], [6.452, 1.011, 20.801], [10.087, 8.842, 16.531], [7.918, 4.51, 22.193], [3.703, 4.41, 18.568], [1.522, 9.757, 22.624], [0.085, 2.76, 21.096], [9.175, 1.017, 20.608], [1.763, 2.413, 16.136], [3.849, 0.952, 18.447], [4.891, 7.98, 16.993], [3.346, 2.874, 15.061], [0.825, 1.497, 14.423], [2.671, 8.007, 22.202], [7.995, 10.373, 17.783], [1.226, 6.165, 16.429], [5.333, 6.261, 21.091], [6.448, 4.511, 20.802], [7.919, 8.009, 22.194], [6.378, 5.96, 15.238], [6.402, 2.997, 17.234], [3.924, 1.011, 20.614], [0.776, 6.914, 14.557], [6.772, 6.261, 22.617], [3.965, 9.763, 22.571], [9.337, 7.945, 18.141], [3.923, 8.014, 20.614], [3.554, 7.865, 18.472], [7.921, 1.011, 22.191], [1.2, 1.01, 20.81], [0.087, 9.758, 21.095], [0.216, 1.086, 16.967], [9.477, 4.519, 18.157], [2.713, 2.704, 18.05], [5.334, 2.76, 21.093], [7.469, 4.875, 17.889], [10.259, 6.272, 19.009], [10.362, 2.875, 19.04], [1.198, 4.511, 20.814], [1.524, 6.258, 22.632], [3.967, 6.261, 22.568], [10.406, 9.711, 18.926], [6.772, 9.761, 22.619], [2.624, 9.763, 18.773], [2.897, 5.752, 15.002], [9.169, 4.516, 20.609], [3.92, 4.514, 20.612], [9.213, 6.26, 22.573], [7.436, 7.821, 17.596], [1.2, 8.005, 20.813], [6.263, 9.621, 17.173], [5.333, 9.761, 21.096], [6.148, 6.277, 17.148], [6.212, 2.89, 15.3], [6.449, 8.012, 20.803], [8.61, 6.613, 14.118], [2.993, 7.798, 13.126], [8.357, 2.592, 17.485], [4.834, 4.606, 14.381], [9.672, 6.212, 16.724], [6.338, 10.083, 15.259], [4.842, 1.212, 14.692], [8.847, 0.163, 14.838], [5.371, 1.112, 17.101]]}, "structure_after_r2SCAN": {"cell_angstrom": [10.5, 10.5, 28.0], "elements": "O O O O O Si Si O O O O O O O Si O O Si O O O Si Si Si Si O O Si O O O Si O Si O O O O O O O Si O O O Si O Si O O Si Si O O Si O Si O O Si Si O O O Si O Si O O Si O Si O O O O Hf Hf O Hf Hf O O O O O O O O Hf O O Hf Hf O Hf O Hf Hf O O O Hf O Hf Hf O Hf O Hf O O O O Hf O Hf Hf O Hf O Hf O Hf O O O O O O O O O O O O O O O Hf Hf Hf O O Ba O O Y O O Y Ba O", "tags": "000100001100000111100001011101001111100100100110101111101101001110011110211212212211111222212122211111211222112122121222111211122212112221212112111111111", "positions_angstrom": [[8.595, 2.858, 5.368], [7.49, 2.323, 7.678], [4.572, 2.184, 7.962], [4.699, 6.172, 12.459], [8.938, 7.068, 8.619], [7.246, 3.088, 6.269], [4.482, 1.883, 6.373], [7.182, 4.684, 6.552], [9.898, 4.734, 11.752], [2.59, 10.105, 10.452], [0.291, 10.341, 8.033], [3.583, 8.041, 5.916], [9.866, 8.601, 6.326], [5.073, 6.066, 6.48], [10.054, 2.414, 5.97], [7.825, 5.778, 10.85], [1.732, 5.656, 12.529], [4.358, 2.989, 9.393], [3.357, 2.102, 10.3], [5.875, 2.416, 5.689], [7.478, 7.368, 6.518], [3.532, 6.531, 6.52], [8.811, 2.454, 8.6], [4.193, 7.613, 12.029], [6.568, 6.095, 7.055], [8.826, 3.8, 9.477], [0.407, 9.926, 12.84], [2.524, 1.054, 11.105], [2.935, 6.519, 8.041], [3.72, 4.505, 9.547], [10.207, 0.818, 5.632], [3.209, 9.513, 6.504], [0.97, 1.52, 11.368], [9.955, 8.914, 11.918], [2.745, 0.836, 12.779], [1.889, 8.345, 16.638], [8.982, 1.152, 9.508], [2.65, 5.409, 5.706], [6.499, 6.269, 8.676], [5.825, 2.837, 10.09], [4.184, 0.282, 6.128], [2.167, 3.931, 6.247], [1.155, 5.665, 9.953], [8.343, 9.506, 8.145], [10.048, 2.59, 7.58], [7.627, 6.889, 9.661], [5.335, 2.15, 12.605], [9.527, 10.202, 9.042], [7.73, 3.103, 11.764], [0.786, 3.398, 5.544], [2.005, 6.8, 13.696], [1.063, 0.92, 12.903], [9.927, 9.45, 10.392], [5.144, 9.796, 9.697], [0.56, 5.862, 11.451], [2.064, 4.099, 7.882], [3.637, 9.186, 9.631], [3.658, 7.766, 10.448], [1.741, 9.798, 5.908], [8.524, 4.289, 10.965], [8.673, 8.107, 7.35], [3.147, 9.31, 8.106], [-0.051, 7.35, 11.668], [5.329, 8.831, 12.126], [6.202, 9.496, 10.907], [3.262, 2.797, 5.843], [2.335, 5.307, 8.952], [7.194, 8.293, 10.354], [6.84, 0.481, 11.259], [6.396, 2.103, 11.437], [8.603, 8.892, 12.755], [0.245, 10.005, 6.442], [3.684, 3.095, 22.202], [4.855, 3.111, 18.639], [4.641, 4.847, 16.653], [1.242, 3.094, 22.263], [9.118, 1.456, 18.108], [2.392, 4.843, 21.837], [8.892, 8.343, 20.248], [1.014, 10.123, 16.934], [-0.197, 6.593, 20.738], [8.932, 10.098, 22.199], [4.696, 6.575, 18.635], [0.437, 4.485, 16.364], [2.516, 0.885, 16.189], [4.841, 10.073, 18.594], [2.231, 6.307, 17.909], [8.932, 3.098, 22.201], [6.49, 3.096, 22.256], [2.39, 1.343, 21.836], [6.171, 1.346, 20.438], [9.889, 9.038, 16.244], [7.638, 4.845, 21.83], [3.392, 4.749, 18.219], [1.242, 10.092, 22.261], [-0.195, 3.095, 20.732], [8.894, 1.352, 20.245], [1.451, 2.752, 15.806], [3.56, 1.29, 18.1], [4.65, 8.291, 16.652], [3.037, 3.166, 14.741], [0.514, 1.79, 14.104], [2.391, 8.342, 21.838], [7.781, 10.634, 17.412], [0.849, 6.548, 16.272], [5.053, 6.596, 20.728], [6.167, 4.846, 20.439], [7.638, 8.344, 21.83], [6.157, 6.234, 14.988], [6.116, 3.31, 16.92], [3.644, 1.346, 20.251], [0.563, 7.183, 14.34], [6.491, 6.596, 22.254], [3.684, 10.098, 22.208], [9.029, 8.3, 17.862], [3.642, 8.349, 20.252], [3.317, 8.214, 18.128], [7.641, 1.346, 21.828], [0.92, 1.344, 20.447], [-0.194, 10.093, 20.732], [-0.055, 1.378, 16.611], [9.141, 4.825, 17.835], [2.423, 3.028, 17.704], [5.054, 3.095, 20.73], [7.142, 5.145, 17.641], [10.063, 6.623, 18.603], [10.086, 3.19, 18.681], [0.918, 4.846, 20.451], [1.244, 6.593, 22.269], [3.687, 6.596, 22.205], [10.142, 10.051, 18.586], [6.492, 10.096, 22.256], [2.341, 10.119, 18.452], [2.679, 6.066, 14.976], [8.889, 4.851, 20.246], [3.64, 4.849, 20.248], [8.932, 6.595, 22.21], [7.153, 8.135, 17.303], [0.919, 8.34, 20.45], [6.003, 9.915, 16.864], [5.053, 10.096, 20.733], [5.897, 6.594, 16.864], [5.896, 3.198, 15.005], [6.169, 8.346, 20.44], [8.354, 6.605, 13.825], [2.899, 7.979, 13.009], [8.08, 2.904, 17.136], [4.53, 4.88, 14.265], [9.255, 6.445, 16.403], [6.072, 10.347, 14.963], [4.51, 1.416, 14.457], [8.553, 0.354, 14.498], [5.118, 1.405, 16.801]]}, "run_times": ["melt and quench of 2 cells with the learned potential PET-MAD, 64 runs (153 atoms): 1,870 to 5,090 s each on 4 vCPUs (AMD EPYC, Intel Xeon).", "r²SCAN relaxation, 128 runs (153 atoms): 103 to 1,250 s each on 16 vCPUs (AMD EPYC, Intel Xeon).", "HSE06 single point, 4 runs (153 atoms): 381 to 768 s each on 16 vCPUs (AMD EPYC, Intel Xeon)."]}